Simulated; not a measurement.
{"film": "amorphous InGaZnO₄ of low density (4.75 g/cm³)", "defect": "one added H", "method": "Plane-wave PAW DFT in VASP 6.6.1, with the potentials In_d, Ga_d_GW, Zn, O and H, at 450 eV, in a periodic amorphous cell of about 72 metal atoms, made self-consistent at the one k-point (¼, ¼, ¼). Each run begins with a rough one in PBEsol, which in a charged cell gives a BRMIX warning, as it starts from neutral atoms. Every run is a single point at a structure that r²SCAN relaxed in our DFT code, in a cell that a learned potential had quenched. A defect's structure is a minimum from a search about one site. It needn't be the lowest there, nor its charge the stable one. The cell has one defect for about 100 O, and a uniform background cancels any charge. Its O are matched to the perfect film's by the least movement, which also names any vacant site, and a distance from the defect is from the nearest of that site and its H. r²SCAN and LAK are meta-GGAs, and HSE06 is a screened hybrid. A quadrupole coupling, as NMR sees it, is C_Q = eQV_zz/h, where V_zz is the largest principal value in size of the electric field gradient at the nucleus, with the atoms at rest and no spin. η is that tensor's asymmetry, from 0 to 1, and near 1 the sign of C_Q means little. Q is 2.85783 for ²H, −25.58 for ¹⁷O, 772 for ¹¹⁵In, 107 for ⁷¹Ga and 122 for ⁶⁷Zn, in mb (Pyykkö, Mol. Phys. 116, 1328, 2018), the last good to 8%. The cores are frozen, so their polarisation is left out. The atoms described are any H, any hydroxyl's O, the nearest metal to any H on metal and, where electrons are trapped, the nearby metal or pair of metals whose spheres gain most s electrons in r²SCAN. Beside an H, those must also match the metals that hold the electrons in our DFT code. If that leaves no O or no metal, the most changed one is added, which is that within 4 Å whose 1s level the defect moves most, up or down. In, Ga and Zn count as bonded to O within 2.65, 2.35 and 2.5 Å, and to H within 2.45, 2.2 and 2.25, and H to O within 1.3.", "film's_making": "The film is modelled by 8 cubic, periodic and stoichiometric cells of 168 atoms, with no surface and no hydrogen of their own. A learned potential cooled each from a melt, at 10 K/ps from 1,900 to 700 K, in a swollen box that it then released, which left it less dense, with wider voids. r²SCAN relaxed the cells to zero pressure, though a cube keeps a shear stress of about 1 GPa, and aged them: it put a vacancy (neutral, and +2) or a proton at each O, or a hydride beside each metal atom, relaxed, undid that and relaxed again, and kept any form that was over 0.04 eV lower with no O–O or metal–metal bond. A wider search can still find lower ones. A sputtered or ALD film isn't made so, and its structure may differ.", "known_errors": "Against PySCF's r²SCAN with all electrons in 11 small molecules, the gradients at In, Ga and Zn were on average 10 to 12% too small with the usual potentials, and 2 to 4% with semicore ones, which free the next s and p shells. With either they were about 4% too small at O, and 3% too large at H. In four cells of amorphous InGaZnO₄, semicore potentials raised In's by 10%, Ga's by 9% and Zn's by 4%. No value here is corrected for that. In five defects' cells with the usual potentials, a cutoff of 600 eV or four k-points moved an element's in r²SCAN by under 1% on average. No larger cell was tried, and no second code has repeated a film.", "lab_check": "Against seven measured couplings of Zn, Ga and O in crystalline oxides and hydroxides, r²SCAN's median miss was 20%, which misses our bar of 15%, LAK's 20% and HSE06's 18%. r²SCAN's were 20 to 26% too small at three Ga, 43% at the one Zn, and up to 17% too large at three O. With semicore potentials, which we tried afterwards, its median miss was 18%. We found none at In or H, or in a film.", "series": "Quadrupole couplings: added H atoms in amorphous InGaZnO₄ of low density (4.75 g/cm³)", "cell": {"name": "cell 6, site 84", "atoms_with_no_defect": "In24 Ga24 Zn24 O96", "side_Å": 13.84, "film's_density_g/cm³": 4.75}, "charge": "+1", "hydrogen_is": "a hydroxyl", "atoms_within_4_Å_of_the_defect_or_described_below,_by_their_numbers_in_this_cell,_xyz_in_Å": "H 168: 0.00 0.00 0.00; O 116: 0.21 0.67 0.70; O 98: -0.09 -0.66 -1.57; Ga 46: 1.89 1.37 0.26; Ga 28: -2.05 -0.20 -1.55; O 84: -2.67 0.40 0.13; In 14: -1.50 1.96 1.15; O 148: 2.71 0.08 -0.77; Ga 47: 1.72 -0.65 -2.20; Ga 32: -0.56 -2.50 -1.75; O 99: 0.28 -3.27 -0.26; O 143: -1.39 2.91 -0.83; O 101: -1.18 0.85 3.02; In 13: 0.87 0.58 3.21; O 112: 2.39 1.34 2.02; O 167: -2.32 -2.03 -1.53; O 161: 1.65 3.04 -0.42; O 159: -2.54 0.98 -2.76; O 133: 2.09 -2.49 -2.22", "about_this_form": ["The film doesn't go back once this defect is undone, so its changes include a lasting rearrangement."], "nuclei": [{"nucleus": "²H of atom 168", "is": "a hydroxyl's H", "neighbours_(and_how_many_O_each_metal_has)": "nearest O at 0.993 and 1.71 Å; its O has Ga at 1.87 Å (4 O), In at 2.19 Å (6 O), In at 2.60 Å (5 O)", "C_Q_MHz": {"r²SCAN": 0.212, "LAK": 0.21, "HSE06": 0.212}, "η": {"r²SCAN": 0.09, "LAK": 0.09, "HSE06": 0.09}}, {"nucleus": "¹⁷O of atom 116", "is": "a hydroxyl's O", "neighbours_(and_how_many_O_each_metal_has)": "Ga at 1.87 Å (4 O), In at 2.19 Å (6 O), In at 2.60 Å (5 O); H at 0.993 Å", "from_the_defect_Å": 0.99, "in_the_perfect_film": "Ga at 1.83 Å (4 O), Ga at 1.96 Å (5 O), In at 2.10 Å (6 O)", "moved_from_there_Å": 0.66, "in_the_perfect_film_in_r²SCAN": {"C_Q_MHz": 4.65, "η": 0.64}, "C_Q_MHz": {"r²SCAN": -4.91, "LAK": -5.1, "HSE06": -4.95}, "η": {"r²SCAN": 0.79, "LAK": 0.67, "HSE06": 0.84}}, {"nucleus": "⁷¹Ga of atom 47", "is": "the most changed metal within 4 Å", "neighbours": "O at 1.78, 1.88, 1.89 and 1.92 Å; nearest metal Ga at 2.97 Å", "from_the_defect_Å": 2.87, "in_the_perfect_film": "O at 1.78, 1.84, 1.89 and 1.89 Å; nearest metal Ga at 3.05 Å", "moved_from_there_Å": 0.32, "in_the_perfect_film_in_r²SCAN": {"C_Q_MHz": -18.7, "η": 0.21}, "C_Q_MHz": {"r²SCAN": -21.0, "LAK": -21.0, "HSE06": -22.1}, "η": {"r²SCAN": 0.2, "LAK": 0.21, "HSE06": 0.22}}], "other_atoms_within_4_Å": {"columns": "the atom (and its neighbours), its distance from the defect in Å, C_Q in MHz in the perfect film in r²SCAN, the same here in r²SCAN, LAK and HSE06, and η here in r²SCAN", "rows": ["O 98 (Ga3) 1.71 5.22 4.48 4.16 4.66 0.74", "Ga 46 (4 O) 2.35 9.6 16.1 16.3 16.9 0.47", "Ga 28 (4 O, was 5 O) 2.58 -10.4 -34.7 -34.6 -36.2 0.68", "O 84 (InGa2, was InGa2Zn) 2.70 -3.54 4.68 4.33 4.91 0.61", "In 14 (6 O) 2.72 -159 -66 -64 -67 0.83", "O 148 (Ga2Zn) 2.82 5.75 5.98 5.55 6.16 0.27", "Ga 32 (4 O) 3.10 -18.2 19.7 19.7 20.2 0.66", "O 99 (Ga3) 3.30 5.79 5.73 5.29 5.96 0.10", "O 143 (InGa2) 3.33 5.25 5.78 5.33 6.04 0.20", "O 101 (In2Ga) 3.35 6.22 6.15 5.65 6.41 0.35", "In 13 (5 O, was 4 O) 3.38 -100 -158 -155 -167 0.45", "O 112 (InGa2) 3.40 6.75 6.13 5.76 6.36 0.21", "O 167 (Ga2Zn) 3.44 5.25 4.79 4.47 4.95 0.59", "O 161 (Ga2Zn) 3.48 5.96 6.09 5.63 6.30 0.50", "O 159 (Ga2, was Ga2Zn) 3.88 4.85 -5.25 -4.92 -5.43 0.71", "O 133 (Ga2Zn) 3.94 4.89 4.88 4.58 4.95 0.58"]}, "run_times": ["r²SCAN ground state, with core levels and field gradients, in VASP, 2 runs (168 to 169 atoms): 1,309 to 1,453 s each on 16 vCPUs (AMD EPYC, Intel Xeon).", "LAK ground state, with core levels and field gradients, in VASP (169 atoms): 975 s on 16 vCPUs (AMD EPYC).", "HSE06 ground state, with core levels and field gradients, in VASP (169 atoms): 2,941 s on 16 vCPUs (AMD EPYC)."]}